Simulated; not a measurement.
{"formula": "ScHf2P2", "space_group": "P4/mbm", "property": "optical response and colour of a metal", "method": {"name": "r²SCAN", "program": "dft", "known_error": "In our tests on 21 metals, its reflectance near 633 nm missed the measured one by 4 percentage points in the median, but by 19 to 28 in copper, TiN and AuAl₂, and in an earlier test by 38 in VN."}, "notes": ["The spectrum is that of independent particles, without local fields or spin–orbit coupling. The free electrons' damping isn't calculated, but taken as 0.1 eV. The transitions between bands are smeared by 0.1 eV, and their lifetimes, which would smooth peaks and dips, are left out.", "A reflectance is a flat surface's at normal incidence, and the colour is that of its mirror reflection in daylight. They and ε are means over polarisations. The film is free-standing and has that mean ε, and the sunlight is AM1.5G. The sphere is far smaller than the wavelength, and a value for a range is a mean over photon energy.", "The lowest plasmon is taken as the first energy at which ε₁ rises through zero with an ε₂ under 2, or under 5 if that zero is sharp. The strongest peak of energy loss can lie far higher. Over 8 eV ε₁ often grazes zero, so the plasmon can be many eV wide, and another zero could have counted. Its energy hasn't been tested against measurement."], "values": {"unscreened_plasma_energy_of_free_electrons_eV": 2.23, "least_unscreened_plasma_energy_over_polarisations_eV": 1.64, "polarisation_of_plasmon_and_onset": "along c", "lowest_plasmon_eV": 19.13, "interband_onset_eV": null, "reflectance_percent": {"450 nm": 45, "550 nm": 48, "633 nm": 49, "650 nm": 49}, "permittivity_at_633_nm": {"ε1": 4.7, "ε2": 19}, "interband_ε2": {"0.5 eV": 33, "0.75 eV": 33, "1 eV": 34, "1.25 eV": 27, "1.5 eV": 25, "2 eV": 18, "3 eV": 12, "5 eV": 11}, "colour_CIELAB": {"L*": 75, "a*": -1, "b*": 3, "C*": 3}, "sunlight_absorbed_by_an_opaque_piece_percent": 49, "daylight_through_a_10_nm_film_percent": 26, "width_of_hyperbolic_range_eV": 0.0, "absorption_of_a_small_sphere_in_water_um2_per_um3": {"400 to 700 nm": 14, "700 to 1350 nm": 4.8}, "mean_interband_ε2_from_800_to_2500_nm": 30}, "structure": {"cell": {"a": 7.029, "c": 3.51}, "sites": [["Sc", "2a", 0, 0, 0], ["Hf", "4h", 0.1558, 0.6558, 0.5], ["P", "4g", 0.3579, 0.8579, 0]], "relaxed_in": "r²SCAN", "starting_structure": "a calculated one from the Alexandria database"}, "ground_state": {"method": "r²SCAN", "program": "dft", "energy_above_hull_meV_per_atom": 107, "magnetic_order": "none"}, "notes_on_the_results": {"notes": ["The free electrons' plasma energy is 2.23 eV (1.6 across c and 3.1 along c). The plasmon is given for light polarised along c, where the crystal conducts best. That polarisation's ε₁ first rises through zero at 0.52 eV, but with an ε₂ of 24 that is too damped to count as a plasmon. The lowest zero that is sharp, or has little loss, is the plasmon at 19.13 eV.", "Up to 8 eV, the mean ε₂ of the transitions between bands has a local peak of 37 at 0.9 eV. For light polarised along c, the ε₂ of the transitions between bands is already over 1 at 0.3 eV, the lowest energy that is looked at, so no onset is given. A clear window, in which it stays under 1 just above the plasmon, is looked for only where the plasmon lies under 5 eV.", "The absorption of a small sphere of it in water has no strong, clear peak between 0.5 and 5 eV, but rises to 41 μm² per μm³ by 5 eV. The sphere's plasmon needs ε₁ near −3.5 and a small ε₂.", "From 6.19 eV to 6.61 eV, ε₁ is negative for one polarisation and positive for another, and that is the widest of several such stretches. But to count as hyperbolic it has to be larger in size than ε₂ in both, and no such range is 0.05 eV wide. Within that stretch it comes nearest at 6.48 eV, where ε is −0.97 + 10i across c and 0.39 + 9.4i along c."]}, "run_times": {"this_property": ["r²SCAN single point with independent-particle optics (10 atoms, 350 k-points, 175-point k-mesh for the optics, 156 bands, k·p interpolation between the k-points): 71 s on 4 vCPUs (Intel Xeon)."]}}